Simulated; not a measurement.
{"formula": "CaFeAsF", "space_group": "P4/nmm", "property": "effective masses", "method": {"name": "r²SCAN without spin–orbit coupling or phonons, as the bare bands' conductivity masses, averaged over each edge's carriers at 300 K", "program": "The DFT code and BoltzTraP2 26.3.1", "known_error": "We have no test on magnets, whose masses depend strongly on the functional."}, "notes": ["A carrier's mass is the harmonic mean over directions.", "The distance to the next band is the least at one k-point, among the states within 0.1 eV of the edge.", "The masses are averaged over magnetic domains.", "The moments are held in their order, which a real crystal may have lost at 300 K. Another order, even of nearly the same energy, can halve or double a heavy mass.", "Values are capped at 50 mₑ. A heavier mass is only rough, and the interpolation's noise can make it far too light.", "The remaining notes are on the crystal's structure and ground state.", "In square sheets of Fe in tetrahedra, r²SCAN gives moments that are too large, and often a gap. Real crystals with such sheets are mostly metals, with smaller moments or, as in FeSe and LiFeAs, no magnetic order.", "r²SCAN can choose the wrong magnetic order, or give one to a crystal that really has none."], "caution": "Some of these results are doubtful; see the notes after them.", "structure": {"origin_choice": 2, "cell": {"a": 3.915, "c": 8.583}, "sites": [["Ca", "2c", 0.25, 0.25, 0.3502], ["Fe", "2a", 0.75, 0.25, 0], ["As", "2c", 0.25, 0.25, 0.8314], ["F", "2b", 0.75, 0.25, 0.5]], "relaxed_in": "r²SCAN", "starting_structure": "a calculated one from the Open Quantum Materials Database"}, "values": {"electron_mass_mₑ": 2.9, "electron_masses_by_direction_mₑ": {"in the ab plane": 2.0, "along c": 33}, "electron_density_of_states_mass_mₑ": 6.6, "effective_density_of_conduction_states_at_300_K_per_cm3": 4.2e+20, "distance_to_the_next_conduction_band_of_its_spin_eV": 0.0, "hole_mass_mₑ": 0.72, "hole_masses_by_direction_mₑ": {"in the ab plane": 0.48, "along c": "over 50"}, "hole_density_of_states_mass_mₑ": 1.7, "effective_density_of_valence_states_at_300_K_per_cm3": 5.7e+19, "distance_to_the_next_valence_band_of_its_spin_eV": 0.99}, "ground_state": {"method": "r²SCAN", "program": "dft", "energy_above_hull_meV_per_atom": 0, "magnetic_order": "antiferromagnetic"}, "notes_on_the_results": {"notes": ["Holes: 0.48 mₑ in the ab plane and 1800 along c, with a harmonic mean of 0.72. Their density-of-states mass, with all bands and valleys, is 1.73 mₑ. At the edge's own wavevector, the next band of its spin lies 1.13 eV lower. Among the states within 0.1 eV of the edge, that vertical distance falls to about 0.99 eV.", "The gap of these bands, 0.35 eV, is well under HSE06's, 1.12, but HSE06 can overstate the gaps of such compounds, so either may be the nearer.", "The real crystal may be a metal, without these band edges.", "The magnetic cell is twice as large as the crystal's primitive cell. That folds the bands, so the next band can be the same one, brought from another wavevector.", "The remaining notes are on the crystal's structure and ground state.", "In its magnetic order, a distortion strains the crystal by up to 1.5%, which is averaged out in the structure that is given."]}, "run_times": {"this_property": ["r²SCAN single point with band energies, 7 runs (16 atoms, 147 k-points, spin-polarised): from 9 s (bands at 1 k-point) to 81 s (bands at 258 k-points) on 16 vCPUs (AMD EPYC), summing to 5.7 min.", "BoltzTraP2, band interpolation and Boltzmann transport (16 atoms, 8 bands, 796 irreducible k-points): 21 s on 4 vCPUs (Intel Xeon).", "Together these used 92 vCPU-minutes."]}}